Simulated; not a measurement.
{"material": "amorphous SiO₂/largely crystalline HfO₂ with an oxide layer of 50% Dy and 50% Ta", "family": "dipole layers between amorphous silica and largely crystalline hafnia", "design": {"dopant": "Ta", "codopant": "Dy", "share": 50}, "added_cations_1e14_per_cm2": {"Dy": 3.63, "Ta": 3.63}, "method": "Learned potentials made this structure. NEP89 quenched the two films, and PET-MAD relaxed them, and then, with every mass set to 25 u, melted the middle of the stack at 5000 K, held it at 3200 K for 4.5 ps, cooled it to 1400 K in 9 ps and then to 100 K, and relaxed it. r²SCAN in our DFT code at 500 eV (PAW, Γ point, dipole correction) then relaxed it for up to 12 steps, towards 0.12 eV/Å. Atoms tagged 0 stayed where the potentials put them, and those tagged 2 moved as one body. The undoped stacks' and crystalline oxides' values were calculated beforehand in our DFT code, with the same PAW files. A threshold shift is the vacuum step of a blank, which is the same stack with a layer of HfO₂, less this stack's. The learned potential is poor for open 4f shells, so it melted Y in place of Dy, and only the DFT relaxation tells the two apart. There Dy is trivalent, with its 4f electrons held in the core, so their levels are left out of the gap.", "check_against_measurements": "This method missed its check: for six elements, differences between mean shifts were 0.32 V off, where 0.25 was allowed and predicting no change gives 0.44. That supports a large change's direction, and not its size. The other quantities are unchecked. Measured with Dy alone, in other stacks: about −0.25 V from a 1 nm cap, of which an unknown share reached the interface (Van Elshocht et al., Journal of Vacuum Science and Technology B 27, 209, 2009).", "limits": "There is no silicon channel, gate metal or fixed charge, and the layer was put at the interface by hand. The potentials have no explicit long-range electrostatics. PET-MAD's energies favour large dipoles more than r²SCAN's do, so it probably exaggerates differences between layers. The slab's free faces can set its gap. The melt's height is fixed by an assumed volume for each oxide, which the added thickness mostly repeats.", "note": "This is one small glass. Its step scatters from glass to glass by 0.6 to 1.2 V, depending on the layer, so only the mean of many is a prediction. A state's shares are as our DFT code divides it among the atoms, and another division would give other shares.", "caution": "Some of these results are doubtful; see the notes after them.", "zero_of_the_shifts": "The blank only adds HfO₂ to HfO₂, which should shift nothing, yet its vacuum step lies 0.26 ± 0.05 V from that of the stack with no layer, for an unknown cause. So the zero of these shifts is unsure by about that much, and those from the blank were mostly more negative than the measured ones. This layer's mean shift is negative from the blank and positive from the stack with no layer, so the calculation doesn't show which way it moves a threshold.", "threshold_shift_of_all_cells_V": {"mean": -0.116, "standard_error": 0.074, "cells": 128, "mean_from_the_stack_with_no_layer": 0.149}, "r2SCAN": {"vacuum_step_hafnia_less_silica_eV": -1.316, "slab_gap_eV": 3.989, "highest_filled_state_shares": {"Si": 0.0, "O": 0.96, "Hf": 0.01, "Ta": 0.02, "Dy": 0.01}, "lowest_empty_state_shares": {"Si": 0.01, "O": 0.38, "Hf": 0.1, "Ta": 0.48, "Dy": 0.02}, "threshold_shift_V": -0.088, "largest_force_left_eV_per_angstrom": 0.11, "dopants": {"Dy": {"effective_coordination_number": 5.77, "oxygen_bond_angstrom": 2.273, "share_of_its_oxygens_on_Si": 0.14, "share_of_its_oxygens_on_Hf": 0.62}, "Ta": {"effective_coordination_number": 4.48, "oxygen_bond_angstrom": 1.888, "share_of_its_oxygens_on_Si": 0.22, "share_of_its_oxygens_on_Hf": 0.44}}, "Si_O_Si_bridges": 45, "oxygens_on_one_Si": 6, "O_O_bonds": 0}, "structure_from_the_learned_potentials": {"cell_angstrom": [10.5, 10.5, 29.0], "elements": "Si O Si O O Si Si O Si O O O O Si O Si O O O O Si O Si O O Si Si Si O O O O Si O O Si O O O Si O O O Si O Si O O O O O O O Si Si O O O O O O O Si Si Si O Si O O Si O O O Hf O O O Hf Hf O Hf O O O O O O O O O O Hf O O O Hf O O O Hf O O O O O Hf O O O Hf O Hf O Hf Hf O Hf O O O O O Hf Hf O Hf Hf O O O Hf O Hf Hf O O Hf O O O Hf O Hf Hf O O O O O O Ta Ta O O Dy O O O O Ta O O Ta O Dy Dy Dy O", "tags": "000011000110111111111010000111101010110101001101010011001110000000001100122111212212122122211111112122112221221221221211122211112212211221222111111111111111111111111111", "positions_angstrom": [[4.75, 7.036, 8.445], [2.42, 5.132, 5.699], [0.911, 1.338, 5.964], [9.968, 1.146, 5.195], [8.511, 0.77, 11.776], [7.078, 5.41, 9.061], [4.015, 5.354, 6.077], [6.361, 6.863, 8.655], [9.177, 10.267, 5.628], [10.348, 7.969, 9.872], [5.854, 0.718, 11.627], [8.077, 5.046, 7.798], [1.565, 3.989, 13.171], [4.453, 0.809, 10.771], [5.857, 4.408, 9.574], [0.212, 8.35, 11.452], [6.535, 2.956, 18.052], [9.685, 7.831, 12.577], [4.603, 0.582, 9.172], [2.106, 8.872, 9.133], [1.878, 4.731, 9.22], [4.184, 5.686, 7.686], [2.981, 8.603, 10.476], [8.884, 2.545, 7.91], [4.571, 6.675, 5.289], [6.017, 2.934, 6.052], [1.333, 4.062, 6.293], [7.224, 1.466, 11.112], [1.889, 7.98, 11.594], [7.371, 5.304, 12.764], [3.536, 10.007, 11.17], [9.097, 10.41, 7.268], [0.572, 3.629, 11.921], [2.568, 8.235, 5.308], [4.114, 2.411, 10.792], [8.727, 3.839, 6.937], [0.321, 9.957, 11.67], [7.098, 1.271, 9.495], [7.56, 3.459, 5.847], [8.137, 4.48, 11.65], [10.188, 4.301, 6.3], [7.387, 3.042, 11.42], [1.618, 2.688, 5.458], [0.97, 7.788, 8.661], [1.456, 6.244, 8.799], [10.053, 0.787, 11.271], [4.386, 8.223, 7.385], [0.415, 2.018, 11.848], [6.209, 0.022, 7.304], [9.908, 0.816, 9.674], [0.701, 8.116, 7.126], [10.209, 9.089, 5.108], [3.33, 4.71, 9.901], [1.835, 4.345, 14.753], [6.171, 10.5, 5.674], [0.667, 1.459, 7.564], [8.12, 5.386, 10.299], [4.904, 4.519, 12.04], [4.132, 7.55, 9.912], [5.818, 1.536, 5.213], [7.659, 10.104, 5.098], [1.819, 3.884, 7.814], [4.148, 8.184, 5.762], [5.887, 1.155, 8.414], [1.2, 8.951, 5.822], [4.926, 4.071, 5.66], [9.696, 1.158, 8.154], [5.078, 9.391, 5.173], [9.627, 4.266, 12.214], [4.595, 3.98, 10.564], [1.77, 10.483, 5.834], [5.759, 2.565, 7.623], [9.431, 9.512, 15.239], [4.351, 2.544, 23.478], [0.351, 9.548, 21.889], [6.795, 4.285, 20.243], [4.103, 5.799, 18.12], [5.19, 9.511, 19.811], [7.017, 7.794, 22.375], [1.523, 5.768, 18.106], [4.354, 6.043, 23.476], [3.208, 0.795, 23.899], [6.694, 0.901, 20.125], [5.65, 7.792, 23.847], [1.543, 4.39, 20.261], [0.353, 6.046, 21.889], [5.602, 9.547, 21.891], [6.78, 6.019, 18.218], [0.398, 4.294, 23.844], [8.127, 2.544, 22.086], [8.13, 6.044, 22.084], [2.781, 4.19, 18.65], [9.232, 9.496, 17.998], [1.496, 7.804, 19.968], [4.228, 4.222, 20.072], [5.417, 5.991, 19.798], [9.44, 0.762, 19.943], [6.518, 9.385, 18.363], [8.458, 4.294, 23.897], [0.184, 6.072, 19.743], [5.599, 2.545, 21.89], [3.21, 7.795, 23.898], [0.922, 7.769, 16.853], [1.67, 9.889, 15.22], [0.348, 2.543, 21.886], [9.603, 2.543, 23.474], [3.207, 4.295, 23.902], [3.736, 7.732, 16.431], [5.649, 4.293, 23.847], [9.606, 9.543, 23.477], [4.195, 0.865, 20.08], [9.602, 6.043, 23.474], [0.401, 0.795, 23.846], [8.054, 4.297, 18.604], [1.766, 4.294, 22.373], [2.88, 9.545, 22.087], [2.716, 0.89, 18.694], [5.602, 6.044, 21.89], [9.128, 2.651, 18.178], [1.044, 10.338, 18.015], [9.49, 4.36, 20.046], [8.46, 0.796, 23.902], [4.353, 9.544, 23.476], [7.016, 0.794, 22.376], [6.356, 0.798, 16.314], [0.012, 9.604, 19.73], [7.917, 7.91, 18.398], [9.433, 5.804, 17.876], [2.877, 2.545, 22.088], [2.88, 6.043, 22.087], [5.409, 2.535, 19.767], [5.65, 0.796, 23.848], [1.766, 0.794, 22.372], [2.908, 7.555, 18.233], [9.466, 7.734, 19.81], [8.128, 9.545, 22.093], [1.768, 7.794, 22.373], [7.623, 7.85, 16.416], [8.459, 7.792, 23.901], [0.4, 7.796, 23.845], [7.015, 4.294, 22.373], [7.327, 9.756, 13.746], [8.367, 8.094, 14.226], [10.474, 2.505, 19.763], [4.499, 9.592, 14.511], [9.514, 6.536, 15.086], [3.972, 2.484, 18.084], [1.483, 0.751, 20.29], [4.134, 6.702, 13.442], [0.448, 4.123, 15.694], [0.354, 9.502, 16.385], [0.187, 5.912, 16.281], [4.23, 7.656, 19.837], [3.052, 3.626, 15.492], [2.896, 8.127, 14.46], [6.738, 7.7, 20.243], [1.812, 6.002, 15.015], [1.472, 2.593, 18.405], [3.558, 9.563, 18.422], [5.598, 5.59, 13.467], [6.552, 7.145, 14.207], [5.636, 4.847, 15.222], [5.941, 0.199, 14.559], [0.95, 4.141, 10.419], [7.779, 0.812, 18.154], [5.063, 2.867, 16.028], [5.723, 6.829, 16.287], [5.376, 1.909, 14.121]]}, "structure_after_r2SCAN": {"cell_angstrom": [10.5, 10.5, 29.0], "elements": "Si O Si O O Si Si O Si O O O O Si O Si O O O O Si O Si O O Si Si Si O O O O Si O O Si O O O Si O O O Si O Si O O O O O O O Si Si O O O O O O O Si Si Si O Si O O Si O O O Hf O O O Hf Hf O Hf O O O O O O O O O O Hf O O O Hf O O O Hf O O O O O Hf O O O Hf O Hf O Hf Hf O Hf O O O O O Hf Hf O Hf Hf O O O Hf O Hf Hf O O Hf O O O Hf O Hf Hf O O O O O O Ta Ta O O Dy O O O O Ta O O Ta O Dy Dy Dy O", "tags": "000011000110111111111010000111101010110101001101010011001110000000001100122111212212122122211111112122112221221221221211122211112212211221222111111111111111111111111111", "positions_angstrom": [[4.75, 7.036, 8.445], [2.42, 5.132, 5.699], [0.911, 1.338, 5.964], [9.968, 1.146, 5.195], [8.518, 0.769, 11.752], [7.07, 5.406, 9.046], [4.015, 5.354, 6.077], [6.361, 6.863, 8.655], [9.177, 10.267, 5.628], [10.335, 8.007, 9.832], [5.817, 0.779, 11.631], [8.077, 5.046, 7.798], [1.601, 4.008, 13.094], [4.421, 0.827, 10.736], [5.847, 4.386, 9.498], [0.188, 8.403, 11.396], [6.358, 3.119, 17.655], [9.625, 7.93, 12.482], [4.609, 0.551, 9.157], [2.113, 8.872, 9.116], [1.859, 4.736, 9.202], [4.184, 5.686, 7.686], [2.984, 8.609, 10.453], [8.884, 2.545, 7.91], [4.571, 6.675, 5.289], [6.017, 2.934, 6.052], [1.333, 4.062, 6.293], [7.231, 1.474, 11.1], [1.87, 8.004, 11.571], [7.344, 5.266, 12.792], [3.525, 10.014, 11.152], [9.097, 10.41, 7.268], [0.564, 3.646, 11.883], [2.568, 8.235, 5.308], [4.074, 2.419, 10.688], [8.727, 3.839, 6.937], [0.376, 9.998, 11.624], [7.091, 1.261, 9.497], [7.56, 3.459, 5.847], [8.124, 4.49, 11.662], [10.188, 4.301, 6.3], [7.4, 3.041, 11.407], [1.618, 2.688, 5.458], [0.97, 7.788, 8.661], [1.439, 6.249, 8.798], [10.062, 0.812, 11.263], [4.386, 8.223, 7.385], [0.41, 2.039, 11.848], [6.209, 0.022, 7.304], [9.91, 0.835, 9.671], [0.701, 8.116, 7.126], [10.209, 9.089, 5.108], [3.308, 4.744, 9.873], [1.694, 4.539, 14.639], [6.171, 10.5, 5.674], [0.667, 1.459, 7.564], [8.078, 5.397, 10.31], [4.899, 4.509, 11.93], [4.134, 7.553, 9.912], [5.818, 1.536, 5.213], [7.659, 10.104, 5.098], [1.819, 3.884, 7.814], [4.148, 8.184, 5.762], [5.887, 1.155, 8.414], [1.2, 8.951, 5.822], [4.926, 4.071, 5.66], [9.696, 1.158, 8.154], [5.078, 9.391, 5.173], [9.627, 4.289, 12.196], [4.575, 3.977, 10.47], [1.77, 10.483, 5.834], [5.759, 2.565, 7.623], [9.222, 9.824, 14.903], [4.157, 2.726, 23.058], [0.157, 9.73, 21.47], [6.587, 4.463, 19.83], [3.911, 6.025, 17.709], [5.007, 9.688, 19.403], [6.823, 7.976, 21.955], [1.31, 5.992, 17.706], [4.16, 6.225, 23.057], [3.014, 0.977, 23.48], [6.505, 1.065, 19.696], [5.456, 7.975, 23.427], [1.346, 4.561, 19.799], [0.159, 6.228, 21.469], [5.407, 9.729, 21.471], [6.571, 6.221, 17.815], [0.204, 4.476, 23.424], [7.933, 2.726, 21.666], [7.935, 6.227, 21.664], [2.586, 4.357, 18.103], [9.036, 9.672, 17.628], [1.292, 8.01, 19.567], [4.017, 4.387, 19.579], [5.196, 6.158, 19.38], [9.249, 0.969, 19.519], [6.313, 9.553, 17.937], [8.263, 4.477, 23.477], [-0.01, 6.251, 19.357], [5.404, 2.728, 21.471], [3.015, 7.978, 23.479], [0.65, 7.981, 16.41], [1.499, 10.061, 14.778], [0.154, 2.726, 21.467], [9.409, 2.726, 23.054], [3.013, 4.477, 23.482], [3.452, 7.934, 16.061], [5.455, 4.476, 23.427], [9.412, 9.726, 23.058], [3.997, 1.032, 19.727], [9.408, 6.226, 23.055], [0.207, 0.978, 23.426], [7.853, 4.489, 18.212], [1.572, 4.477, 21.954], [2.685, 9.728, 21.667], [2.54, 1.051, 18.328], [5.408, 6.226, 21.47], [8.946, 2.863, 17.767], [0.866, 10.52, 17.62], [9.276, 4.553, 19.653], [8.266, 0.979, 23.482], [4.159, 9.727, 23.056], [6.822, 0.977, 21.956], [6.166, 0.977, 15.908], [-0.194, 9.794, 19.335], [7.736, 8.091, 18.042], [9.205, 6.053, 17.538], [2.682, 2.728, 21.669], [2.686, 6.226, 21.667], [5.206, 2.698, 19.365], [5.455, 0.978, 23.429], [1.572, 0.976, 21.952], [2.7, 7.745, 17.87], [9.266, 7.924, 19.459], [7.934, 9.727, 21.674], [1.574, 7.977, 21.953], [7.426, 8.078, 16.041], [8.265, 7.974, 23.481], [0.206, 7.978, 23.426], [6.821, 4.477, 21.953], [7.101, 9.919, 13.478], [8.159, 8.305, 14.027], [10.296, 2.709, 19.341], [4.34, 9.644, 14.223], [9.211, 6.636, 14.774], [3.813, 2.589, 17.707], [1.28, 0.927, 19.887], [3.973, 6.729, 13.256], [0.254, 4.306, 15.453], [0.196, 9.748, 15.973], [-0.058, 6.123, 15.947], [4.033, 7.835, 19.452], [2.844, 3.992, 15.634], [2.662, 8.242, 14.06], [6.537, 7.894, 19.833], [1.582, 6.192, 14.695], [1.29, 2.742, 17.983], [3.385, 9.744, 18.033], [5.51, 5.698, 13.281], [6.375, 7.324, 13.858], [5.491, 5.028, 15.045], [5.668, 0.375, 14.181], [0.921, 4.134, 10.376], [7.611, 0.986, 17.748], [4.927, 3.026, 15.766], [5.463, 7.103, 15.95], [4.925, 2.071, 13.85]]}, "notes_on_the_results": {"known_limit": "Where our DFT code holds a lanthanide's 4f shell in the core, it uses pslibrary's PAW files with an added f projector. That projector was set by agreement with VASP, so a repeat in VASP isn't wholly independent. "}, "run_times": ["melt and quench of 2 cells with the learned potential PET-MAD, 64 runs (168 atoms): 2,017 to 6,355 s each on 4 vCPUs (AMD EPYC, Intel Xeon).", "r²SCAN relaxation in our DFT code, 128 runs (168 atoms): 111 to 1,017 s each on 16 vCPUs (AMD EPYC, Intel Xeon).", "HSE06 single point in our DFT code, 4 runs (168 atoms): 610 to 1,222 s each on 16 vCPUs (AMD EPYC, Intel Xeon)."]}